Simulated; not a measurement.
{"formula": "Li3Rh2IrO6", "space_group": "C2/m", "property": "spin–orbit splittings at the band edges", "method": {"name": "r²SCAN with spin–orbit coupling", "program": "dft", "known_error": "In our tests on 11 semiconductors with no atom heavier than tellurium, r²SCAN's split-off energies were typically 5% under the measured ones (in Carrier and Wei, arXiv:cond-mat/0403409), while its gaps are usually too narrow, and its spin splittings have had only one test against measurement (Sakano et al., arXiv:1205.3005)."}, "notes": ["The bands, and so the gap, were made self-consistent with spin–orbit coupling, with no atom moved.", "The crystal has an inversion, which with time reversal keeps every level twofold, so no band's spins are split.", "Coordinates of k are in the reciprocal axes of the conventional cell.", "The remaining notes are on the crystal's structure and ground state.", "In our tests on compounds of Rh, Ir, Pd, Pt or Au with oxygen or a halogen, the gap in r²SCAN was typically 30 to 50% narrower than HSE06's, which may itself be too wide.", "With spin–orbit coupling a gap in r²SCAN is usually too narrow, so it needn't be nearer the real one than the gap without."], "structure": {"cell": {"a": 5.327, "b": 9.226, "c": 4.982, "beta": 110.89}, "sites": [["Li", "2a", 0, 0, 0], ["Li", "4g", 0, 0.3333, 0], ["Rh", "4h", 0, 0.1667, 0.5], ["Ir", "2d", 0, 0.5, 0.5], ["O", "4i", 0.2415, 0, 0.7278], ["O", "8j", 0.2432, 0.3328, 0.7278]], "relaxed_in": "r²SCAN", "starting_structure": "a calculated one from the Alexandria database"}, "values": {"r²SCAN_gap_without_the_coupling_eV": 1.6, "r²SCAN_gap_with_the_coupling_eV": 1.43, "valence_top_at": "near k = (0.25, 1, 0.08)", "conduction_bottom_at": "near k = (0.21, 1, 0.29)", "valence_spin_splitting_meV": 0, "valence_spin_splitting_coefficient_α_eV_Å": 0, "conduction_spin_splitting_meV": 0, "conduction_spin_splitting_coefficient_α_eV_Å": 0}, "ground_state": {"method": "r²SCAN", "program": "dft", "energy_above_hull_meV_per_atom": 53, "magnetic_order": "none"}, "notes_on_the_results": {"notes": ["Without the coupling, neither edge is a threefold level that lies clear of the other bands, so no split-off energy is given."]}, "run_times": {"this_property": ["r²SCAN+SOC single point with band energies (12 atoms, 100 k-points, with a search for the band edges over many further k-points): 12 s on 16 vCPUs (Intel Xeon)."]}}